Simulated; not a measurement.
{"material": "amorphous SiO₂/largely crystalline HfO₂ with an oxide layer of 75% Ga and 25% Nb", "family": "dipole layers between amorphous silica and largely crystalline hafnia", "design": {"dopant": "Nb", "codopant": "Ga", "share": 75}, "added_cations_1e14_per_cm2": {"Ga": 5.44, "Nb": 1.81}, "method": "Learned potentials made this structure. NEP89 quenched the two films, and PET-MAD relaxed them, and then, with every mass set to 25 u, melted the middle of the stack at 5000 K, held it at 3200 K for 4.5 ps, cooled it to 1400 K in 9 ps and then to 100 K, and relaxed it. r²SCAN at 500 eV (PAW, Γ point, dipole correction) then relaxed it for up to 12 steps, towards 0.12 eV/Å. Atoms tagged 0 stayed where the potentials put them, and those tagged 2 moved as one body. The undoped stacks' and crystalline oxides' values were calculated beforehand in the DFT code, with the same PAW files. A threshold shift is the vacuum step of a blank, which is the same stack with a layer of HfO₂, less this stack's.", "check_against_measurements": "This method missed its check: for six elements, differences between mean shifts were 0.32 V off, where 0.25 was allowed and predicting no change gives 0.44. That supports a large change's direction, and not its size. The other quantities are unchecked. No measured shift was compared for Ga. No measured shift was compared for Nb.", "limits": "There is no silicon channel, gate metal or fixed charge, and the layer was put at the interface by hand. The potentials have no explicit long-range electrostatics. PET-MAD's energies favour large dipoles more than r²SCAN's do, so it probably exaggerates differences between layers. The slab's free faces can set its gap. The melt's height is fixed by an assumed volume for each oxide, which the added thickness mostly repeats.", "note": "This is one small glass. Its step scatters from glass to glass by 0.6 to 1.2 V, depending on the layer, so only the mean of many is a prediction. A state's shares are as the DFT code divides it among the atoms, and another division would give other shares.", "zero_of_the_shifts": "The blank only adds HfO₂ to HfO₂, which should shift nothing, yet its vacuum step lies 0.26 ± 0.05 V from that of the stack with no layer, for an unknown cause. So the zero of these shifts is unsure by about that much, and those from the blank were mostly more negative than the measured ones.", "threshold_shift_of_all_cells_V": {"mean": 0.107, "standard_error": 0.062, "cells": 126, "mean_from_the_stack_with_no_layer": 0.369}, "r2SCAN": {"vacuum_step_hafnia_less_silica_eV": -1.877, "slab_gap_eV": 4.2, "highest_filled_state_shares": {"Si": 0.01, "O": 0.95, "Hf": 0.03, "Ga": 0.01, "Nb": 0.01}, "lowest_empty_state_shares": {"Si": 0.02, "O": 0.32, "Hf": 0.02, "Ga": 0.03, "Nb": 0.62}, "threshold_shift_V": -0.205, "largest_force_left_eV_per_angstrom": 0.045, "dopants": {"Ga": {"effective_coordination_number": 4.07, "oxygen_bond_angstrom": 1.862, "share_of_its_oxygens_on_Si": 0.3, "share_of_its_oxygens_on_Hf": 0.6}, "Nb": {"effective_coordination_number": 4.28, "oxygen_bond_angstrom": 1.876, "share_of_its_oxygens_on_Si": 0.44, "share_of_its_oxygens_on_Hf": 0.33}}, "Si_O_Si_bridges": 42, "oxygens_on_one_Si": 12, "O_O_bonds": 0}, "structure_from_the_learned_potentials": {"cell_angstrom": [10.5, 10.5, 29.0], "elements": "Si Si Si O O Si O Si O O O O O Si O Si O Si O O O Si O O Si O O O O O Si Si Si O Si Si O Si O O O O Si O Si O O O O O Si Si O O O Si Si O O O Si O O Si O O O O O O O O Hf O O O Hf O O O O O O O O O O O Hf Hf O O O O Hf O Hf Hf Hf Hf Hf O O O O Hf O Hf O Hf Hf O O O O Hf O O Hf O Hf Hf Hf O O Hf Hf O Hf Hf O O O O Hf O O O O O O O O O Ga O O O Ga O Nb Ga O O Ga O Nb O Ga O O Ga O O O O", "tags": "1000001001111010101000100000111111001100000110100011111111101111011010001222122122122221111112211121212112121222112111222112211122122121112212211111111111111111111111", "positions_angstrom": [[4.451, 6.072, 12.032], [4.351, 6.326, 8.872], [2.448, 8.462, 8.023], [2.838, 4.144, 6.183], [7.627, 9.33, 5.326], [5.653, 1.527, 7.773], [5.117, 0.769, 9.106], [7.677, 0.293, 6.02], [6.146, 0.677, 6.453], [0.625, 5.016, 13.231], [7.668, 8.633, 11.768], [4.078, 6.149, 10.455], [3.354, 9.657, 13.819], [7.079, 5.138, 6.126], [8.072, 10.084, 14.024], [1.261, 4.443, 6.433], [1.912, 3.606, 10.453], [0.442, 7.311, 6.374], [3.985, 9.747, 11.074], [1.574, 8.473, 6.64], [0.241, 3.421, 5.632], [9.214, 2.897, 5.948], [3.239, 3.104, 18.181], [8.537, 1.519, 5.289], [8.112, 7.9, 5.956], [5.745, 7.101, 8.714], [7.882, 7.853, 7.576], [10.353, 6.924, 7.825], [9.848, 3.679, 10.125], [10.364, 10.192, 15.2], [0.276, 7.328, 9.348], [9.506, 2.258, 10.863], [8.582, 7.519, 11.081], [0.671, 5.951, 10.104], [7.291, 6.694, 8.566], [4.309, 4.074, 6.862], [5.758, 9.795, 13.06], [7.143, 8.983, 13.266], [3.362, 9.729, 8.371], [4.557, 2.524, 7.174], [8.149, 4.062, 5.564], [8.451, 0.153, 7.438], [8.473, 1.536, 8.306], [9.694, 8.205, 10.151], [3.788, 0.072, 9.689], [7.405, 5.312, 7.717], [1.51, 8.351, 9.322], [3.285, 7.091, 7.938], [7.002, 2.208, 8.376], [9.685, 7.836, 5.521], [4.316, 9.211, 12.583], [9.7, 5.779, 13.444], [7.837, 6.513, 10.055], [3.202, 5.316, 12.748], [9.909, 6.828, 14.673], [8.792, 10.058, 15.477], [1.935, 2.101, 11.069], [9.024, 1.193, 9.758], [0.412, 1.665, 11.43], [4.376, 4.826, 8.296], [2.126, 5.08, 13.872], [4.45, 7.603, 12.541], [2.602, 1.911, 12.547], [0.727, 4.398, 9.649], [0.984, 4.418, 8.053], [2.64, 1.166, 9.981], [2.159, 6.169, 15.086], [9.368, 2.627, 7.546], [4.977, 0.918, 16.006], [7.318, 6.586, 5.391], [1.026, 5.926, 5.795], [5.529, 4.662, 5.936], [1.387, 9.998, 19.67], [3.867, 6.469, 21.888], [6.354, 1.223, 23.647], [3.867, 9.969, 21.89], [6.734, 2.989, 19.506], [6.397, 6.47, 21.691], [1.15, 6.465, 21.712], [5.308, 4.691, 19.863], [6.354, 4.721, 23.645], [3.555, 1.215, 23.708], [5.251, 1.381, 19.96], [8.794, 8.217, 23.711], [1.109, 4.716, 23.668], [6.354, 8.226, 23.641], [9.124, 2.962, 21.896], [3.106, 6.341, 18.122], [6.799, 9.946, 19.664], [4.247, 8.166, 18.155], [5.276, 8.137, 20.038], [0.03, 4.655, 20.079], [5.699, 6.737, 17.919], [6.396, 9.976, 21.687], [2.406, 6.466, 23.291], [10.197, 4.815, 16.36], [1.601, 6.528, 19.663], [9.45, 4.626, 18.346], [10.242, 1.214, 22.191], [9.314, 1.329, 18.404], [7.647, 9.967, 23.275], [2.124, 1.014, 15.584], [1.151, 9.967, 21.71], [5.777, 5.249, 12.452], [2.516, 4.732, 20.035], [2.406, 2.965, 23.291], [7.859, 8.106, 19.792], [10.239, 4.714, 22.193], [5.386, 9.961, 18.261], [7.647, 6.467, 23.278], [2.406, 9.966, 23.292], [9.124, 9.965, 21.894], [0.073, 8.254, 19.976], [2.62, 1.039, 19.412], [6.399, 2.965, 21.688], [1.58, 2.923, 19.609], [8.45, 9.982, 18.477], [7.82, 1.319, 19.863], [7.647, 2.964, 23.277], [3.554, 8.216, 23.707], [4.985, 4.719, 22.172], [6.768, 7.198, 16.118], [6.761, 6.456, 19.58], [1.151, 2.961, 21.709], [3.87, 2.968, 21.892], [9.34, 8.198, 18.241], [4.27, 1.247, 18.1], [2.605, 8.389, 19.493], [4.984, 8.22, 22.169], [4.987, 1.219, 22.171], [3.044, 9.667, 17.018], [1.11, 8.218, 23.668], [8.793, 4.714, 23.709], [0.57, 8.182, 16.788], [10.24, 8.217, 22.193], [7.854, 4.754, 19.738], [0.062, 1.213, 20.112], [8.528, 4.684, 13.707], [1.111, 1.218, 23.668], [8.797, 1.213, 23.71], [0.254, 2.908, 18.155], [9.124, 6.466, 21.899], [3.553, 4.718, 23.706], [8.242, 3.016, 17.994], [6.589, 1.867, 16.079], [9.315, 6.625, 12.172], [0.274, 6.323, 18.195], [7.024, 7.656, 14.149], [6.604, 4.721, 13.971], [8.235, 0.918, 16.291], [0.583, 6.398, 16.109], [4.214, 9.835, 15.442], [6.962, 2.848, 14.545], [2.369, 3.663, 14.644], [8.623, 2.764, 13.73], [10.299, 2.331, 14.264], [1.6, 2.028, 14.195], [8.368, 8.696, 16.317], [3.86, 4.75, 18.708], [8.249, 6.497, 17.767], [6.28, 5.413, 15.563], [1.254, 9.956, 16.376], [5.832, 2.542, 17.691], [8.41, 2.376, 12.004], [0.377, 10.397, 17.969], [5.072, 8.329, 16.116]]}, "structure_after_r2SCAN": {"cell_angstrom": [10.5, 10.5, 29.0], "elements": "Si Si Si O O Si O Si O O O O O Si O Si O Si O O O Si O O Si O O O O O Si Si Si O Si Si O Si O O O O Si O Si O O O O O Si Si O O O Si Si O O O Si O O Si O O O O O O O O Hf O O O Hf O O O O O O O O O O O Hf Hf O O O O Hf O Hf Hf Hf Hf Hf O O O O Hf O Hf O Hf Hf O O O O Hf O O Hf O Hf Hf Hf O O Hf Hf O Hf Hf O O O O Hf O O O O O O O O O Ga O O O Ga O Nb Ga O O Ga O Nb O Ga O O Ga O O O O", "tags": "1000001001111010101000100000111111001100000110100011111111101111011010001222122122122221111112211121212112121222112111222112211122122121112212211111111111111111111111", "positions_angstrom": [[4.383, 6.236, 12.025], [4.351, 6.326, 8.872], [2.448, 8.462, 8.023], [2.838, 4.144, 6.183], [7.627, 9.33, 5.326], [5.653, 1.527, 7.773], [5.09, 0.797, 9.106], [7.677, 0.293, 6.02], [6.146, 0.677, 6.453], [0.546, 5.285, 13.217], [7.618, 8.858, 11.663], [4.033, 6.231, 10.446], [3.312, 9.837, 13.804], [7.079, 5.138, 6.126], [8.027, 10.352, 13.923], [1.261, 4.443, 6.433], [1.889, 3.704, 10.444], [0.442, 7.311, 6.374], [3.885, 9.854, 11.06], [1.574, 8.473, 6.64], [0.241, 3.421, 5.632], [9.214, 2.897, 5.948], [3.274, 3.48, 18.159], [8.537, 1.519, 5.289], [8.112, 7.9, 5.956], [5.745, 7.101, 8.714], [7.882, 7.853, 7.576], [10.353, 6.924, 7.825], [9.823, 3.724, 10.1], [10.322, 10.501, 15.117], [0.243, 7.384, 9.336], [9.489, 2.32, 10.864], [8.542, 7.721, 11.016], [0.588, 6.008, 10.113], [7.291, 6.694, 8.566], [4.309, 4.074, 6.862], [5.7, 9.996, 12.974], [7.112, 9.234, 13.168], [3.362, 9.729, 8.371], [4.557, 2.524, 7.174], [8.149, 4.062, 5.564], [8.451, 0.153, 7.438], [8.473, 1.536, 8.306], [9.657, 8.339, 10.046], [3.73, 0.14, 9.659], [7.405, 5.312, 7.717], [1.513, 8.357, 9.323], [3.285, 7.091, 7.938], [7.002, 2.208, 8.376], [9.685, 7.836, 5.521], [4.256, 9.37, 12.568], [9.636, 6.064, 13.43], [7.84, 6.607, 10.067], [3.12, 5.515, 12.733], [9.827, 7.105, 14.671], [8.745, 10.384, 15.379], [1.935, 2.2, 11.045], [9.04, 1.229, 9.767], [0.41, 1.78, 11.484], [4.376, 4.826, 8.296], [2.042, 5.299, 13.854], [4.395, 7.766, 12.525], [2.626, 2.074, 12.511], [0.691, 4.463, 9.637], [0.984, 4.418, 8.053], [2.582, 1.253, 9.923], [2.112, 6.408, 15.052], [9.368, 2.627, 7.546], [4.92, 1.25, 15.963], [7.318, 6.586, 5.391], [1.026, 5.926, 5.795], [5.529, 4.662, 5.936], [1.397, 10.368, 19.612], [3.914, 6.855, 21.844], [6.402, 1.608, 23.604], [3.914, 10.354, 21.846], [6.756, 3.356, 19.458], [6.444, 6.855, 21.647], [1.197, 6.851, 21.668], [5.328, 5.073, 19.822], [6.401, 5.106, 23.601], [3.602, 1.601, 23.664], [5.282, 1.76, 19.924], [8.841, 8.602, 23.667], [1.156, 5.101, 23.624], [6.402, 8.611, 23.597], [9.171, 3.348, 21.852], [3.114, 6.717, 18.081], [6.816, 10.331, 19.62], [4.258, 8.54, 18.113], [5.304, 8.51, 19.996], [0.058, 5.033, 20.044], [5.702, 7.104, 17.879], [6.443, 10.362, 21.643], [2.453, 6.852, 23.247], [10.181, 5.134, 16.344], [1.618, 6.91, 19.609], [9.463, 4.99, 18.326], [10.289, 1.6, 22.147], [9.333, 1.7, 18.365], [7.694, 10.353, 23.232], [2.091, 1.263, 15.483], [1.198, 10.353, 21.666], [5.713, 5.434, 12.451], [2.54, 5.119, 19.995], [2.453, 3.35, 23.247], [7.88, 8.488, 19.752], [10.286, 5.099, 22.15], [5.394, 10.337, 18.231], [7.694, 6.852, 23.234], [2.453, 10.352, 23.248], [9.171, 10.35, 21.85], [0.089, 8.644, 19.918], [2.641, 1.404, 19.358], [6.446, 3.351, 21.644], [1.616, 3.299, 19.566], [8.441, 10.366, 18.409], [7.857, 1.697, 19.836], [7.694, 3.349, 23.233], [3.601, 8.602, 23.663], [5.032, 5.104, 22.128], [6.762, 7.527, 16.063], [6.781, 6.835, 19.532], [1.198, 3.346, 21.665], [3.917, 3.353, 21.848], [9.322, 8.576, 18.188], [4.28, 1.612, 18.06], [2.622, 8.764, 19.459], [5.032, 8.606, 22.126], [5.034, 1.604, 22.127], [3.019, 9.975, 16.983], [1.157, 8.603, 23.624], [8.84, 5.099, 23.665], [0.541, 8.517, 16.732], [10.287, 8.602, 22.149], [7.867, 5.126, 19.701], [0.094, 1.581, 20.064], [8.463, 4.958, 13.636], [1.158, 1.604, 23.624], [8.844, 1.598, 23.666], [0.279, 3.279, 18.131], [9.171, 6.852, 21.855], [3.6, 5.104, 23.662], [8.26, 3.375, 17.96], [6.545, 2.17, 16.016], [9.307, 6.946, 12.172], [0.281, 6.678, 18.154], [7.018, 7.924, 14.085], [6.553, 4.994, 13.976], [8.198, 1.251, 16.18], [0.549, 6.716, 16.072], [4.163, 10.158, 15.401], [6.894, 3.137, 14.48], [2.263, 3.86, 14.577], [8.562, 3.038, 13.667], [10.22, 2.637, 14.262], [1.498, 2.23, 14.086], [8.33, 9.048, 16.264], [3.882, 5.135, 18.67], [8.253, 6.865, 17.732], [6.285, 5.719, 15.564], [1.213, 10.257, 16.307], [5.856, 2.87, 17.64], [8.384, 2.477, 11.989], [0.383, 10.772, 17.903], [5.088, 8.689, 16.076]]}, "run_times": ["melt and quench of 2 cells with the learned potential PET-MAD, 64 runs (166 atoms): 2,062 to 4,913 s each on 4 vCPUs (AMD EPYC, Intel Xeon).", "r²SCAN relaxation, 128 runs (166 atoms): 105 to 1,262 s each on 16 vCPUs (AMD EPYC, Intel Xeon).", "HSE06 single point, 4 runs (166 atoms): 441 to 734 s each on 16 vCPUs (AMD EPYC)."]}